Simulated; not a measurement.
{"formula": "C12H14CuN4O4", "space_group": "Fdd2", "property": "band gap and magnetic moments under pressure", "method": {"name": "r²SCAN+rVV10, from cells of slightly less and more volume with the shape and atoms relaxed, at 0 K", "program": "dft", "known_error": "In our tests of r²SCAN on nine mostly stiff crystals without moments, the gap's dE/d ln V was on average 1.0 eV from the measured one and its dE/dP 7 meV per GPa, though a soft crystal's error per GPa can be many times that, and those tests say nothing of a magnet's slopes."}, "notes": ["The remaining notes are on the crystal's structure and ground state.", "r²SCAN binds monovalent Cu in oxides too weakly against divalent Cu and the metal, by about 0.1 eV for each Cu atom in our test against measurement. So it makes Cu₂O unstable against CuO and Cu, though the real one is stable.", "Without a U, the gap in r²SCAN+rVV10 of a compound with moments on an open d shell can be several times too narrow.", "r²SCAN+rVV10 can choose the wrong magnetic order, or give one to a crystal that really has none."], "caution": "Some of these results are doubtful; see the notes after them.", "values": {"gap_slope_with_pressure_meV_per_GPa": 3.2, "gap_slope_with_log_volume_eV": -0.04, "least_direct_gap_slope_with_log_volume_eV": -0.11, "log_moment_slope_with_log_volume": null, "hydrostatic_bulk_modulus_GPa": 11.5}, "structure": {"cell": {"a": 22.259, "b": 23.493, "c": 5.023}, "sites": [["Cu", "8a", 0, 0, 0.0058], ["C", "16b", 0.0512, 0.1943, 0.5001], ["C", "16b", 0.0618, 0.151, 0.2898], ["C", "16b", 0.088, 0.4291, 0.3259], ["C", "16b", 0.0929, 0.0941, 0.959], ["C", "16b", 0.1079, 0.1437, 0.1041], ["C", "16b", 0.1247, 0.3159, 0.9862], ["O", "16b", 0.0563, 0.427, 0.1218], ["O", "16b", 0.0768, 0.4617, 0.5246], ["N", "16b", 0.0228, 0.1086, 0.2487], ["N", "16b", 0.0415, 0.0731, 0.0531], ["H", "16b", -0.0131, 0.0973, 0.3667], ["H", "16b", 0.0177, 0.1789, 0.6414], ["H", "16b", 0.035, 0.2343, 0.4138], ["H", "16b", 0.0885, 0.2889, 0.0617], ["H", "16b", 0.0932, 0.2035, 0.6031], ["H", "16b", 0.0948, 0.039, 0.622], ["H", "16b", 0.1048, 0.3477, 0.8557]], "relaxed_in": "r²SCAN+rVV10", "starting_structure": "a measured one from the Crystallography Open Database"}, "ground_state": {"method": "r²SCAN+rVV10", "program": "dft", "energy_above_hull_meV_per_atom": 192, "band_gap_eV": 1.91, "magnetic_order": "antiferromagnetic"}, "notes_on_the_results": {"notes": ["With 2% less and more volume (steps of 0.02 in ln V), and the shape and atoms relaxed, in the same magnetic order, the pressure changes by +0.25 and −0.21 GPa, which is a bulk modulus of 11.5 GPa. Each 1% of volume changes a by 0.03%, b by 0.25% and c by 0.72%.", "The r²SCAN+rVV10 gap changes by 0 meV when squeezed and by −1 meV when stretched, so dE/d ln V is −0.04 eV and dE/dP is 3.2 meV per GPa.", "The least direct gap changes by +2 meV when squeezed and by −2 meV when stretched, so its dE/d ln V is −0.11 eV and its dE/dP is 9.1 meV per GPa.", "The moments are too weak for a slope, at 0.033 μB per atom. From the squeezed cell to the stretched one, the integral of the spin density's size is 0.033, 0.033 and 0.033 μB per atom.", "A slope of under 1 eV in the volume is within the method's error, so even its sign is unsure.", "The remaining notes are on the crystal's structure and ground state.", "Its volume ends 6% smaller than in the measured structure from which it began."]}, "run_times": {"this_property": ["r²SCAN+rVV10 relaxation in a fixed cell, 6 runs (70 atoms, 81 k-points, spin-polarised): from 2.7 min (5 steps) to 6.4 min (9 steps) on 16 vCPUs (AMD EPYC), summing to 27 min.", "r²SCAN+rVV10 single point with band energies, 3 runs (70 atoms, 81 k-points, bands at 21 k-points, spin-polarised): 80 to 93 s each on 16 vCPUs (AMD EPYC), summing to 4.2 min.", "Together these used 8.2 vCPU-hours."]}}